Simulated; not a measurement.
{"formula": "TbPdSb2", "space_group": "P4/nmm", "property": "plasma frequency and Fermi velocity", "method": {"name": "r²SCAN", "program": "Our DFT code and BoltzTraP2 26.3.1", "known_error": "In our tests on 28 metals, its plasma frequencies missed the measured ones by 13% in the median and were mostly too high, most of all in the magnets Fe and FeSn, at 1.7 and 2.6 times the measured."}, "notes": ["BoltzTraP2 interpolated the bands from 720 irreducible k-points. The sums over the Fermi surface are at 300 K, without spin–orbit coupling. The plasma frequency is Drude's, unscreened. All electrons are taken to have one mean free path λ, which isn't calculated. Correlations that make electrons heavier are left out.", "The remaining notes are on the crystal's structure and ground state.", "Tb is calculated as trivalent, with its 4f electrons held in the core, so their moment and levels are left out. Its PAW file is pslibrary's, regenerated with an added f projector that was set by agreement with VASP.", "The ground state's values with spin–orbit coupling are our DFT code's without it, plus the changes that VASP finds in r²SCAN, since our DFT code can't add it with our PAW files that hold 4f electrons in the core."], "structure": {"origin_choice": 2, "cell": {"a": 4.423, "c": 9.61}, "sites": [["Tb", "2c", 0.25, 0.25, 0.2481], ["Pd", "2a", 0.75, 0.25, 0], ["Sb", "2b", 0.75, 0.25, 0.5], ["Sb", "2c", 0.25, 0.25, 0.8401]], "relaxed_in": "r²SCAN", "starting_structure": "a calculated one from the Materials Project"}, "values": {"plasma_frequency_eV": 4.5, "rms_fermi_velocity_1e5_m_per_s": 5.79, "resistivity_times_mean_free_path_1e-16_ohm_m2": 15.4, "lowest_plasma_frequency_eV": 2.92, "highest_plasma_frequency_eV": 5.11, "resistivity_times_mean_free_path_along_best_axis_1e-16_ohm_m2": 12.1, "resistivity_times_mean_free_path_along_worst_axis_1e-16_ohm_m2": 34.2}, "ground_state": {"method": "r²SCAN", "program": "our DFT code", "energy_above_hull_meV_per_atom": 65, "magnetic_order_without_4f_moments": "none"}, "notes_on_the_results": {"notes": ["The plasma frequency is 5.11 eV in the ab plane and 2.92 along c, with a root mean square of 4.50. On their own k-mesh, these sums have 0.54 states per eV and atom at the Fermi level.", "The resistivity times λ is 12.1 × 10⁻¹⁶ Ω m² in the ab plane and 34.2 along c, with a harmonic mean of 15.4."]}, "run_times": {"this_property": ["Our DFT code, r²SCAN single point with band energies, 2 runs (8 atoms, 256 k-points): 14 s (bands at 50 k-points) and 20 s (bands at 126 k-points) on 4 vCPUs (AMD EPYC).", "Our DFT code, r²SCAN single point with band energies, 5 runs (8 atoms, 256 k-points): from 10 s (bands at 288 k-points) to 28 s (bands at 720 k-points) on 16 vCPUs (AMD EPYC), summing to 94 s.", "BoltzTraP2, band interpolation and Boltzmann transport, 4 runs (8 atoms): from 5 s (5 bands, 50 irreducible k-points) to 10 s (5 bands, 720 irreducible k-points) on 4 vCPUs (AMD EPYC), summing to 29 s.", "Together these used 29 vCPU-minutes."]}}